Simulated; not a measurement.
{"film": "amorphous In–Ga oxide (In:Ga = 1:1)", "defect": "two H in an oxygen vacancy", "method": "Plane-wave PAW DFT in VASP 6.6.1, with the potentials In_d, Ga_d_GW, Zn, O and H, at 450 eV, in a periodic amorphous cell of about 72 metal atoms, made self-consistent at the one k-point (¼, ¼, ¼). Each run begins with a rough one in PBEsol, which in a charged cell gives a BRMIX warning, as it starts from neutral atoms. Every run is a single point at a structure that r²SCAN relaxed in our DFT code, in a cell that a learned potential had quenched. A defect's structure is a minimum from a search about one site. It needn't be the lowest there, nor its charge the stable one. The cell has one defect for about 100 O, and a uniform background cancels any charge. Its O are matched to the perfect film's by the least movement, which also names any vacant site, and a distance from the defect is from the nearest of that site and its H. r²SCAN and LAK are meta-GGAs, and HSE06 is a screened hybrid. A quadrupole coupling, as NMR sees it, is C_Q = eQV_zz/h, where V_zz is the largest principal value in size of the electric field gradient at the nucleus, with the atoms at rest and no spin. η is that tensor's asymmetry, from 0 to 1, and near 1 the sign of C_Q means little. Q is 2.85783 for ²H, −25.58 for ¹⁷O, 772 for ¹¹⁵In, 107 for ⁷¹Ga and 122 for ⁶⁷Zn, in mb (Pyykkö, Mol. Phys. 116, 1328, 2018), the last good to 8%. The cores are frozen, so their polarisation is left out. The atoms described are any H, any hydroxyl's O, the nearest metal to any H on metal and, where electrons are trapped, the nearby metal or pair of metals whose spheres gain most s electrons in r²SCAN. Beside an H, those must also match the metals that hold the electrons in our DFT code. If that leaves no O or no metal, the most changed one is added, which is that within 4 Å whose 1s level the defect moves most, up or down. In, Ga and Zn count as bonded to O within 2.65, 2.35 and 2.5 Å, and to H within 2.45, 2.2 and 2.25, and H to O within 1.3.", "film's_making": "The film is modelled by 8 cubic, periodic and stoichiometric cells of 180 atoms, with no surface and no hydrogen of their own. A learned potential cooled each from a melt, at 10 K/ps from 1,900 to 700 K, at no pressure. r²SCAN relaxed the cells to zero pressure, though a cube keeps a shear stress of about 1 GPa, and aged them: it put a vacancy (neutral, and +2) or a proton at each O, or a hydride beside each metal atom, relaxed, undid that and relaxed again, and kept any form that was over 0.04 eV lower with no O–O or metal–metal bond. A wider search can still find lower ones. A sputtered or ALD film isn't made so, and its structure may differ.", "known_errors": "Against PySCF's r²SCAN with all electrons in 11 small molecules, the gradients at In, Ga and Zn were on average 10 to 12% too small with the usual potentials, and 2 to 4% with semicore ones, which free the next s and p shells. With either they were about 4% too small at O, and 3% too large at H. In four cells of amorphous InGaZnO₄, semicore potentials raised In's by 10%, Ga's by 9% and Zn's by 4%. No value here is corrected for that. In five defects' cells with the usual potentials, a cutoff of 600 eV or four k-points moved an element's in r²SCAN by under 1% on average. No larger cell was tried, and no second code has repeated a film.", "lab_check": "Against seven measured couplings of Zn, Ga and O in crystalline oxides and hydroxides, r²SCAN's median miss was 20%, which misses our bar of 15%, LAK's 20% and HSE06's 18%. r²SCAN's were 20 to 26% too small at three Ga, 43% at the one Zn, and up to 17% too large at three O. With semicore potentials, which we tried afterwards, its median miss was 18%. We found none at In or H, or in a film.", "series": "Quadrupole couplings: pairs of H in oxygen vacancies in amorphous In–Ga oxide (In:Ga = 1:1)", "cell": {"name": "cell 7, site 116", "atoms_with_no_defect": "In36 Ga36 O108", "side_Å": 13.26, "film's_density_g/cm³": 6.02}, "charge": "0", "hydrogen_is": "two H on metals", "metals_about_the_vacant_site_in_the_perfect_film": "Ga3", "atoms_within_4_Å_of_the_defect_or_described_below,_by_their_numbers_in_this_cell,_xyz_in_Å": "the vacant site: 0.17 -0.26 -0.50; H 179: 0.00 0.00 0.00; H 180: -0.63 -1.98 -0.94; Ga 68: -0.62 0.82 -1.42; Ga 60: 0.29 -0.46 1.56; In 15: -2.08 -2.08 -2.10; O 167: 0.90 -0.07 -2.36; In 26: 0.30 -3.88 -0.95; Ga 41: 2.25 -1.00 -1.49; O 151: 2.45 -0.59 0.34; O 149: -2.02 1.45 0.06; O 84: -1.58 -4.17 -1.79; O 161: -1.46 -0.80 2.08; O 141: 1.66 -2.66 -2.26; O 133: 0.66 1.15 2.41; O 155: -0.88 -3.98 1.05; O 136: -3.18 -1.36 0.16; O 106: -1.85 0.07 -2.56; Ga 39: -2.76 0.18 1.12; O 90: -0.01 2.52 -1.69; O 175: -1.12 -2.47 -3.96; O 95: 2.13 2.24 0.31; O 124: 0.99 -2.05 2.17; In 31: -2.56 -2.90 1.45; In 4: 0.67 -1.48 -3.93; Ga 50: 0.86 2.85 1.59; O 96: 1.89 -3.85 0.43; Ga 63: 3.39 1.02 0.84; Ga 55: 2.67 -2.25 1.37; O 85: -4.09 -1.95 -2.35; Ga 48: 0.55 -4.09 2.25", "about_this_form": ["The film doesn't go back once this defect is undone, so its changes include a lasting rearrangement."], "nuclei": [{"nucleus": "²H of atom 179", "is": "an H on metal", "neighbours_(and_how_many_O_each_metal_has)": "Ga at 1.65 Å (3 O), Ga at 1.75 Å (4 O); nearest O at 2.49 and 2.52 Å; H at 2.28 Å", "C_Q_MHz": {"r²SCAN": 0.098, "LAK": 0.101, "HSE06": 0.102}, "η": {"r²SCAN": 0.05, "LAK": 0.06, "HSE06": 0.04}}, {"nucleus": "²H of atom 180", "is": "an H on metal", "neighbours_(and_how_many_O_each_metal_has)": "In at 1.85 Å (5 O), In at 2.12 Å (5 O); nearest O at 2.53 and 2.74 Å; H at 2.28 Å", "C_Q_MHz": {"r²SCAN": 0.035, "LAK": 0.037, "HSE06": 0.037}, "η": {"r²SCAN": 0.69, "LAK": 0.7, "HSE06": 0.67}}, {"nucleus": "¹⁷O of atom 151", "is": "the most changed O within 4 Å", "neighbours_(and_how_many_O_each_metal_has)": "Ga at 1.89 Å (4 O), Ga at 1.93 Å (4 O), Ga at 1.97 Å (5 O)", "from_the_defect_Å": 2.45, "in_the_perfect_film": "Ga at 1.87 Å (4 O), Ga at 1.92 Å (5 O), Ga at 2.01 Å (5 O)", "moved_from_there_Å": 0.13, "in_the_perfect_film_in_r²SCAN": {"C_Q_MHz": 5.05, "η": 0.3}, "C_Q_MHz": {"r²SCAN": 4.99, "LAK": 4.83, "HSE06": 5.09}, "η": {"r²SCAN": 0.54, "LAK": 0.55, "HSE06": 0.54}}, {"nucleus": "⁷¹Ga of atom 60", "is": "the nearest metal to an H on metal", "neighbours": "O at 1.84, 1.85 and 1.87 Å; H at 1.65 Å; nearest metal Ga at 2.98 Å", "from_the_defect_Å": 1.65, "in_the_perfect_film": "O at 1.85, 1.88, 1.89 and 1.89 Å; nearest metal Ga at 2.96 Å", "moved_from_there_Å": 0.19, "in_the_perfect_film_in_r²SCAN": {"C_Q_MHz": -10.4, "η": 0.85}, "C_Q_MHz": {"r²SCAN": -15.1, "LAK": -15.2, "HSE06": -16.0}, "η": {"r²SCAN": 0.38, "LAK": 0.39, "HSE06": 0.38}}, {"nucleus": "¹¹⁵In of atom 15", "is": "the nearest metal to an H on metal", "neighbours": "O at 2.03, 2.14, 2.17, 2.21 and 2.61 Å; H at 1.85 Å; nearest metal In at 3.20 Å", "from_the_defect_Å": 1.85, "in_the_perfect_film": "O at 2.03, 2.10, 2.10, 2.13 and 2.49 Å; nearest metal In at 3.41 Å", "moved_from_there_Å": 0.23, "in_the_perfect_film_in_r²SCAN": {"C_Q_MHz": 256, "η": 0.5}, "C_Q_MHz": {"r²SCAN": -267, "LAK": -267, "HSE06": -278}, "η": {"r²SCAN": 0.46, "LAK": 0.46, "HSE06": 0.46}}], "other_atoms_within_4_Å": {"columns": "the atom (and its neighbours), its distance from the defect in Å, C_Q in MHz in the perfect film in r²SCAN, the same here in r²SCAN, LAK and HSE06, and η here in r²SCAN", "rows": ["Ga 68 (4 O and 1 H, was 4 O) 1.62 16.0 -19.1 -19.3 -20.2 0.26", "O 167 (InGa2) 2.01 4.19 5.76 5.47 5.92 0.18", "In 26 (5 O and 1 H, was 5 O) 2.12 240 -329 -325 -350 0.23", "Ga 41 (4 O, was 5 O) 2.42 11.4 18.1 18.3 18.8 0.72", "O 149 (InGa2) 2.49 5.61 5.87 5.47 6.10 0.29", "O 84 (In3) 2.53 5.75 5.16 4.77 5.43 0.25", "O 161 (In2Ga2) 2.67 3.01 2.86 2.69 2.98 0.23", "O 141 (In3Ga, was In2Ga) 2.74 4.40 2.91 2.79 3.00 0.33", "O 133 (Ga3) 2.75 6.31 6.06 5.69 6.25 0.37", "O 155 (In2Ga) 2.83 4.77 4.32 4.07 4.51 0.93", "O 136 (In3Ga) 2.85 -2.26 2.83 2.64 3.00 0.72", "O 106 (In2Ga) 2.88 6.15 5.71 5.30 5.99 0.35", "Ga 39 (4 O) 2.98 12.6 -16.0 16.3 -16.8 1.00", "O 90 (InGa2) 3.03 5.36 4.98 4.62 5.19 0.50", "O 175 (In2Ga) 3.10 4.94 5.15 4.78 5.38 0.70", "O 95 (InGa2) 3.11 5.69 5.71 5.36 5.92 0.55", "O 124 (Ga3) 3.14 5.18 5.13 4.83 5.35 0.69", "In 31 (5 O) 3.20 -278 -277 -275 -296 0.09", "In 4 (5 O) 3.30 130 -172 -169 -182 0.71", "Ga 50 (4 O) 3.38 12.6 13.1 13.2 13.4 0.86", "O 96 (In2Ga2, was In2Ga) 3.42 3.69 3.26 3.12 3.42 0.69", "Ga 63 (4 O) 3.64 12.0 16.6 16.6 17.2 0.42", "Ga 55 (5 O) 3.70 -21.6 -26.8 -27.0 -27.7 0.79", "O 85 (In2Ga) 3.73 4.25 4.73 4.37 4.96 0.61", "Ga 48 (6 O, was 5 O) 4.00 -28.0 -25.4 -25.8 -26.2 0.24"]}, "run_times": ["r²SCAN ground state, with core levels and field gradients, in VASP, 2 runs (180 to 181 atoms): 663 to 886 s each on 16 vCPUs (AMD EPYC, Intel Xeon).", "LAK ground state, with core levels and field gradients, in VASP (181 atoms): 772 s on 16 vCPUs (Intel Xeon).", "HSE06 ground state, with core levels and field gradients, in VASP (181 atoms): 4,169 s on 16 vCPUs (AMD EPYC)."]}